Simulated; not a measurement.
{"material": "amorphous Zr₀.₆Sc₀.₄O₁.₈ on InAs", "family": "amorphous insulators on silicon, germanium and other cubic channels", "design": {"channel": "InAs", "host": "Zr", "guest": "Sc", "share": 0.4, "nitrogen": 0}, "what": "one cell of amorphous Zr₀.₆Sc₀.₄O₁.₈", "formula": "Sc14Zr21O63", "method": "Quenched from the melt with the learned potential PET-MAD, which also gave the vibrations, and relaxed with its cell in r²SCAN (our DFT code). The gap with vibrations is from one snapshot, so its difference from the gap at rest is noisy. A gap is at Γ. It passes over one filled level for every 20 anions, and up to as many empty ones that are spread over fewer than ten atoms. The optical permittivity is from r²SCAN in VASP.", "check_against_measurements": {"summary": "This method failed its check, against internal photoemission from one group on 12 channels and photoemission from seven groups on silicon. Between channels, a change in the insulator's conduction edge over the channel's valence edge was 0.68 eV off (root mean square), where 0.5 was allowed and predicting no change gives 0.70. A change of insulator was 0.69 eV off for electrons, against 0.64, and 0.87 for holes, against 0.92. Without silica, both were about twice as far off as predicting no change. Against internal photoemission, the conduction edges of insulators other than silica lay 0.5 eV too low on silicon, on average, and 0.5 eV too high on germanium. Barriers for holes were 0.7 eV too high on average, and Al₂O₃'s and HfO₂'s on silicon 0.9 to 2.3 eV too high. Nine of the alloy channels weren't compared, SiGe among them. The channel's gap, which the barrier for electrons subtracts, is unchecked, as are the density, the permittivity and the bonds.", "properties": {}}, "caveats": ["By our own rule, a cell is partly crystallised if its cations' strongest Bragg peak is over half a perfect crystal's. Glassy ones have 0.15 to 0.4 of it, and some lie between.", "The hybrid's gaps of these glasses can miss those of real films by about 2 eV either way. Silica's is 9.9 eV against a measured 8.9 (Afanas'ev and Stesmans, 2000)."], "quench_ps": 13.8, "partly_crystallised": false, "density_g_cm3": 4.383, "optical_permittivity_zz": 4.188, "gap_ev": {"r2scan": 4.372, "hse06": 5.498, "dielectric_dependent_pbe0": 6.155, "dielectric_dependent_pbe0_with_vibrations": 5.913}, "cations": {"Sc": {"anions_around": 5.929, "median_bond_angstrom": 2.112}, "Zr": {"anions_around": 6.095, "median_bond_angstrom": 2.103}}, "largest_force_left_ev_angstrom": 0.038, "structure_from_learned_potential": {"lattice_angstrom": [[10.979, 0.0, 0.0], [0.0, 10.979, 0.0], [0.0, 0.0, 10.979]], "sites_fractional": [["O", 0.5421, 0.2759, 0.7176], ["Sc", 0.2762, 0.0753, 0.9955], ["Sc", 0.0503, 0.8357, 0.9916], ["O", 0.6029, 0.0617, 0.6765], ["Zr", 0.9918, 0.0462, 0.7851], ["Zr", 0.9425, 0.2482, 0.4892], ["O", 0.0314, 0.1713, 0.655], ["O", 0.8983, 0.9127, 0.901], ["Zr", 0.5934, 0.9257, 0.5539], ["O", 0.884, 0.385, 0.0414], ["O", 0.7771, 0.5823, 0.1487], ["O", 0.1289, 0.9422, 0.513], ["O", 0.8974, 0.1745, 0.8794], ["O", 0.588, 0.3858, 0.4886], ["Zr", 0.8406, 0.4069, 0.2263], ["Zr", 0.5813, 0.4063, 0.8418], ["O", 0.4207, 0.981, 0.4816], ["O", 0.9643, 0.4176, 0.5938], ["O", 0.9989, 0.7014, 0.6372], ["Sc", 0.53, 0.1142, 0.8387], ["O", 0.6431, 0.0404, 0.9835], ["Zr", 0.8231, 0.0076, 0.0442], ["O", 0.4042, 0.6184, 0.1893], ["O", 0.7852, 0.6799, 0.8329], ["O", 0.8124, 0.3262, 0.3878], ["O", 0.3046, 0.9797, 0.6907], ["O", 0.5664, 0.5608, 0.7106], ["O", 0.6033, 0.0124, 0.2129], ["O", 0.3908, 0.4417, 0.8348], ["Zr", 0.2629, 0.0645, 0.5433], ["O", 0.7777, 0.1643, 0.1605], ["Zr", 0.9278, 0.3411, 0.7604], ["O", 0.6232, 0.3934, 0.1871], ["Zr", 0.2939, 0.8484, 0.8166], ["O", 0.4426, 0.9551, 0.8896], ["O", 0.6503, 0.8257, 0.7078], ["O", 0.3965, 0.534, 0.5043], ["Zr", 0.192, 0.2538, 0.2674], ["Sc", 0.1553, 0.7545, 0.5032], ["O", 0.1318, 0.5689, 0.4716], ["O", 0.9329, 0.5416, 0.3068], ["Zr", 0.0126, 0.241, 0.0338], ["Sc", 0.4376, 0.7045, 0.367], ["O", 0.6274, 0.5468, 0.9599], ["Zr", 0.6134, 0.5756, 0.5326], ["Zr", 0.2324, 0.4279, 0.5041], ["O", 0.1016, 0.2959, 0.866], ["Sc", 0.9476, 0.9265, 0.479], ["O", 0.4293, 0.8585, 0.2396], ["O", 0.98, 0.7617, 0.4032], ["Zr", 0.496, 0.4059, 0.33], ["Zr", 0.5975, 0.1985, 0.1269], ["O", 0.3504, 0.1755, 0.8656], ["O", 0.3062, 0.388, 0.3247], ["O", 0.9403, 0.6898, 0.0274], ["O", 0.6254, 0.0925, 0.4406], ["Zr", 0.5046, 0.9213, 0.0673], ["Sc", 0.5988, 0.7116, 0.8547], ["O", 0.5316, 0.7449, 0.5155], ["Zr", 0.8378, 0.5525, 0.9598], ["O", 0.251, 0.7242, 0.6647], ["O", 0.418, 0.7114, 0.8339], ["Zr", 0.8254, 0.7715, 0.6879], ["O", 0.7669, 0.41, 0.815], ["Sc", 0.595, 0.5981, 0.1332], ["O", 0.4941, 0.2294, 0.2859], ["Zr", 0.2742, 0.7559, 0.1751], ["Sc", 0.4447, 0.0491, 0.3121], ["O", 0.9815, 0.5074, 0.8394], ["Sc", 0.1014, 0.6151, 0.7565], ["Sc", 0.9484, 0.5781, 0.4856], ["Sc", 0.9226, 0.7148, 0.2161], ["O", 0.2635, 0.7486, 0.3596], ["O", 0.1437, 0.9808, 0.8753], ["O", 0.2657, 0.1076, 0.345], ["O", 0.0139, 0.2994, 0.2148], ["Sc", 0.378, 0.5857, 0.7054], ["O", 0.7533, 0.8952, 0.4639], ["O", 0.9144, 0.0854, 0.4008], ["Zr", 0.2688, 0.312, 0.7829], ["O", 0.2966, 0.8784, 0.0387], ["O", 0.9997, 0.0621, 0.0674], ["O", 0.5947, 0.7649, 0.0373], ["O", 0.8332, 0.8953, 0.1879], ["Sc", 0.7548, 0.0253, 0.3188], ["O", 0.7807, 0.6346, 0.5582], ["O", 0.4202, 0.0923, 0.1083], ["O", 0.1146, 0.2951, 0.4338], ["O", 0.8084, 0.2374, 0.629], ["O", 0.2862, 0.2533, 0.6057], ["O", 0.9075, 0.9384, 0.6597], ["O", 0.153, 0.7328, 0.8846], ["Zr", 0.6415, 0.2209, 0.5743], ["O", 0.196, 0.2167, 0.0848], ["O", 0.2166, 0.4791, 0.6889], ["O", 0.5841, 0.5823, 0.3399], ["O", 0.0949, 0.7809, 0.166], ["O", 0.5702, 0.2661, 0.9597]]}, "structure_after_r2scan": {"lattice_angstrom": [[11.248, -0.009, -0.004], [-0.009, 10.811, 0.008], [-0.004, 0.008, 11.069]], "sites_fractional": [["O", 0.5385, 0.2745, 0.7149], ["Sc", 0.2869, 0.0695, 0.9923], ["Sc", 0.0411, 0.8189, 0.9842], ["O", 0.6092, 0.0581, 0.6817], ["Zr", 0.9947, 0.0402, 0.793], ["Zr", 0.9484, 0.2506, 0.5011], ["O", 0.0178, 0.1648, 0.6579], ["O", 0.9022, 0.9268, 0.9201], ["Zr", 0.5974, 0.9214, 0.5571], ["O", 0.9063, 0.3898, 0.0345], ["O", 0.7565, 0.5375, 0.1412], ["O", 0.1262, 0.9456, 0.5196], ["O", 0.9093, 0.1793, 0.8821], ["O", 0.5925, 0.3801, 0.4791], ["Zr", 0.8746, 0.4171, 0.2221], ["Zr", 0.5794, 0.4076, 0.838], ["O", 0.4245, 0.9806, 0.4918], ["O", 0.9892, 0.4152, 0.6059], ["O", 0.9947, 0.6865, 0.6263], ["Sc", 0.5339, 0.112, 0.8416], ["O", 0.6444, 0.0426, 0.9915], ["Zr", 0.8241, 0.0276, 0.0532], ["O", 0.3899, 0.6197, 0.1928], ["O", 0.7877, 0.6839, 0.8298], ["O", 0.8589, 0.381, 0.402], ["O", 0.2947, 0.9785, 0.6986], ["O", 0.5676, 0.5563, 0.6977], ["O", 0.601, 0.0075, 0.219], ["O", 0.3949, 0.4451, 0.8275], ["Zr", 0.2657, 0.0594, 0.5441], ["O", 0.7581, 0.1823, 0.1791], ["Zr", 0.9242, 0.343, 0.7671], ["O", 0.547, 0.3985, 0.1613], ["Zr", 0.2926, 0.8409, 0.8167], ["O", 0.4473, 0.9545, 0.8913], ["O", 0.654, 0.8186, 0.7026], ["O", 0.3916, 0.5271, 0.4944], ["Zr", 0.1941, 0.2399, 0.2672], ["Sc", 0.146, 0.7531, 0.5005], ["O", 0.1265, 0.5626, 0.4618], ["O", 0.9449, 0.5696, 0.2872], ["Zr", 0.0321, 0.2525, 0.0276], ["Sc", 0.4295, 0.6994, 0.3698], ["O", 0.6249, 0.5512, 0.9495], ["Zr", 0.6162, 0.5678, 0.5216], ["Zr", 0.224, 0.4209, 0.5017], ["O", 0.1132, 0.3001, 0.859], ["Sc", 0.9473, 0.9385, 0.4902], ["O", 0.4263, 0.8591, 0.2422], ["O", 0.9838, 0.7803, 0.4036], ["Zr", 0.4782, 0.4033, 0.3293], ["Zr", 0.5832, 0.2038, 0.1293], ["O", 0.3574, 0.177, 0.8672], ["O", 0.2969, 0.378, 0.3255], ["O", 0.9241, 0.6894, 0.0411], ["O", 0.6278, 0.0885, 0.4471], ["Zr", 0.5087, 0.9191, 0.0707], ["Sc", 0.6003, 0.7159, 0.8515], ["O", 0.5342, 0.7408, 0.5088], ["Zr", 0.8284, 0.5506, 0.9595], ["O", 0.2465, 0.7213, 0.6608], ["O", 0.4237, 0.7142, 0.8172], ["Zr", 0.824, 0.7574, 0.6734], ["O", 0.7653, 0.4085, 0.8217], ["Sc", 0.5819, 0.5838, 0.1297], ["O", 0.4959, 0.2229, 0.3], ["Zr", 0.2746, 0.7622, 0.1791], ["Sc", 0.447, 0.0416, 0.319], ["O", 0.9749, 0.5121, 0.8379], ["Sc", 0.0996, 0.6036, 0.7451], ["Sc", 0.9449, 0.5557, 0.4755], ["Sc", 0.9377, 0.7461, 0.2254], ["O", 0.2596, 0.7539, 0.3633], ["O", 0.141, 0.9819, 0.8886], ["O", 0.2699, 0.094, 0.3473], ["O", 0.0356, 0.3177, 0.2086], ["Sc", 0.3809, 0.5853, 0.6925], ["O", 0.7601, 0.893, 0.4779], ["O", 0.9021, 0.0965, 0.4076], ["Zr", 0.2765, 0.311, 0.7799], ["O", 0.3081, 0.8723, 0.035], ["O", 0.9852, 0.0915, 0.0918], ["O", 0.5885, 0.7599, 0.0369], ["O", 0.8331, 0.9102, 0.1944], ["Sc", 0.7492, 0.0294, 0.3224], ["O", 0.7826, 0.6195, 0.5449], ["O", 0.4237, 0.0937, 0.11], ["O", 0.1163, 0.277, 0.4348], ["O", 0.8033, 0.2568, 0.6252], ["O", 0.2842, 0.247, 0.6048], ["O", 0.9155, 0.9221, 0.6732], ["O", 0.1477, 0.7265, 0.8755], ["Zr", 0.6396, 0.2201, 0.5781], ["O", 0.2041, 0.2062, 0.086], ["O", 0.2241, 0.4766, 0.682], ["O", 0.5741, 0.5779, 0.3328], ["O", 0.0975, 0.7967, 0.1567], ["O", 0.574, 0.266, 0.9548]]}, "run_times": ["r²SCAN and HSE06 on the channel's crystal in our DFT code (8 atoms): 52 s on 16 vCPUs (AMD EPYC).", "melt, quench and vibrations of the glass with PET-MAD, 6 runs (98 atoms): 1,811 to 2,428 s each on 4 vCPUs (AMD EPYC).", "r²SCAN relaxation of the glass in our DFT code, 6 runs (98 atoms): 125 to 551 s each on 16 vCPUs (AMD EPYC, Intel Xeon).", "levels of the glass in our DFT code, once with HSE06 and twice with dielectric-dependent PBE0, 6 runs (98 atoms): 196 to 336 s each on 16 vCPUs (AMD EPYC, Intel Xeon).", "melt and quench of the insulator on the channel with PET-MAD, 10 runs (254 atoms): 724 to 1,426 s each on 16 vCPUs (AMD EPYC, Intel Xeon).", "r²SCAN relaxation of the stack in our DFT code, 10 runs (254 atoms): 342 to 1,064 s each on 16 vCPUs (AMD EPYC, Intel Xeon)."]}